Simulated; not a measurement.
{"formula": "FeCo2Ni", "space_group": "I-4m2", "property": "plasma frequency and Fermi velocity", "method": {"name": "r²SCAN", "program": "The DFT code and BoltzTraP2 26.3.1", "known_error": "In our tests on 28 metals, its plasma frequencies missed the measured ones by 13% in the median and were mostly too high, most of all in the magnets Fe and FeSn, at 1.7 and 2.6 times the measured."}, "notes": ["BoltzTraP2 interpolated the bands from 399 irreducible k-points. The sums over the Fermi surface are at 300 K, without spin–orbit coupling. The plasma frequency is Drude's, unscreened. All electrons are taken to have one mean free path λ, which isn't calculated. Correlations that make electrons heavier are left out.", "These are the figures of the magnetic order that is given, and can change much with that order.", "The remaining notes are on the crystal's structure and ground state.", "r²SCAN puts the magnetic metals Cr, Fe and Co too low in energy beside many of their compounds, so one that has been made can seem unstable, most of all where that element is among its competing phases.", "r²SCAN can give a metal moments that are too large, or that the real one lacks, and can choose the wrong order."], "caution": "The crystal's structure or ground state is in some doubt; see the notes after the results.", "structure": {"cell": {"a": 3.557, "c": 6.912}, "sites": [["Fe", "2a", 0, 0, 0], ["Co", "2b", 0, 0, 0.5], ["Co", "2c", 0, 0.5, 0.25], ["Ni", "2d", 0, 0.5, 0.75]], "relaxed_in": "r²SCAN", "starting_structure": "a calculated one from the Alexandria database"}, "values": {"plasma_frequency_eV": 6.7, "rms_fermi_velocity_1e5_m_per_s": 5.28, "resistivity_times_mean_free_path_1e-16_ohm_m2": 7.36, "lowest_plasma_frequency_eV": 6.54, "highest_plasma_frequency_eV": 6.78, "resistivity_times_mean_free_path_along_best_axis_1e-16_ohm_m2": 6.81, "resistivity_times_mean_free_path_along_worst_axis_1e-16_ohm_m2": 8.76, "spin_polarisation_of_current_percent": 53}, "ground_state": {"method": "r²SCAN", "program": "dft", "energy_above_hull_meV_per_atom": 80, "magnetic_order": "ferromagnetic"}, "notes_on_the_results": {"notes": ["The plasma frequency is 6.78 eV in the ab plane and 6.54 along c, with a root mean square of 6.70.", "The resistivity times λ is 6.81 × 10⁻¹⁶ Ω m² in the ab plane and 8.76 along c, with a harmonic mean of 7.36.", "The mean plasma frequency is 5.86 eV for the majority spin and 3.25 eV for the minority spin, which add in squares. In these sums the two spins have 0.14 and 0.54 states per eV and atom, with root-mean-square velocities of 10.3 and 2.86 × 10⁵ m/s. With one relaxation time, the current's spin polarisation is 53%, in favour of the majority spin.", "The remaining notes are on the crystal's structure and ground state.", "Another structure of this formula, one from Alexandria in space group P4/mmm, lies 14 meV per atom below the crystal."]}, "run_times": {"this_property": ["r²SCAN single point with band energies (4 atoms, 4,800 k-points, bands at 153 k-points, spin-polarised): 51 s on 4 vCPUs (Intel Xeon).", "r²SCAN single point with band energies, 2 runs (4 atoms, 4,800 k-points, spin-polarised): 17 s (bands at 320 k-points) and 25 s (bands at 399 k-points) on 16 vCPUs.", "BoltzTraP2, band interpolation and Boltzmann transport, 2 runs (4 atoms): 16 s (10 bands, 153 irreducible k-points) and 30 s (11 bands, 399 irreducible k-points) on 4 vCPUs (Intel Xeon).", "Together these used 18 vCPU-minutes."]}}